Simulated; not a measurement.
{"formula": "La3Fe4Si4", "space_group": "I-43m", "property": "Bader charges", "method": {"name": "r²SCAN, with Bader's analysis of the density", "program": "our DFT code", "known_error": "In our tests on over 100 crystals, our DFT code's and VASP's mean charges of an element differed by 0.01 e in the median, and by about 0.3 e at most, in perchlorates, where our DFT code's match a calculation with all the electrons."}, "notes": ["A Bader charge is not an oxidation state: in a salt it's usually smaller, and in an alloy it also counts how the atoms share the space.", "Our own script averages the atoms' charges, and gives any maximum of the density on a bond between two like atoms of a non-metal or metalloid to those atoms.", "Electrons between the atoms, as in an electride, count as an atom's unless the density has a maximum there.", "The remaining notes are on the crystal's structure and ground state.", "r²SCAN puts the magnetic metals Cr, Fe and Co too low in energy beside many of their compounds, so one that has been made can seem unstable, most of all where that element is among its competing phases.", "r²SCAN can give a metal moments that are too large, or that the real one lacks, and can choose the wrong order."], "values": {"mean_charges_e": {"La": 1.38, "Fe": -0.06, "Si": -0.97}, "mean_basin_volumes_Å3": {"La": 22.0, "Fe": 13.7, "Si": 21.8}}, "structure": {"cell": {"a": 7.464}, "sites": [["La", "6b", 0, 0.5, 0.5], ["Fe", "8c", 0.1266, 0.1266, 0.1266], ["Si", "8c", 0.3096, 0.3096, 0.3096]], "relaxed_in": "r²SCAN", "starting_structure": "a calculated one from the Alexandria database"}, "ground_state": {"method": "r²SCAN", "program": "our DFT code", "energy_above_hull_meV_per_atom": 109, "magnetic_order": "antiferromagnetic"}, "run_times": {"this_property": ["Our DFT code, r²SCAN single point with Bader charges (22 atoms, 256 k-points, spin-polarised): 40 s on 16 vCPUs (AMD EPYC)."]}}